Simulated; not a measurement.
{"fragment": "CCCH2CHC(O)O", "formula": "C5H3O2", "face": "Ir(100)", "about": "Part of a network of reactions for the thermal atomic layer deposition of Ir on itself. The slab was cut from the crystal at rev-vdW-DF2's lattice (a = 3.859 Å), and is 7.7 Å thick, with its lowest 60% of atoms held. In rev-vdW-DF2 its surface energy is 22% above that of the lowest face that was tried, (111). In rev-vdW-DF2's tests of this slab with Cl, CO and an adatom, a finer k-mesh than the energies' moved an energy of adsorption by up to 0.009 eV (0.5%), a wider cell (where the site was the same) by 0.02 eV (0.9%), and more held layers by 0.06 eV (3.3%), where the percentages are of those energies' mean size. This face is as it was cut. A real clean Ir(100) takes on a denser, nearly hexagonal top layer, which many adsorbates undo, and which wasn't calculated.", "method": "Plane-wave PAW DFT. rev-vdW-DF2 made the structures and vibrations, from starts that learned potentials proposed, and r²SCAN+rVV10, optB88-vdW and RPBE are single points on those structures. optB88-vdW is close kin to rev-vdW-DF2, so their agreement shows little, and RPBE has no dispersion, so it binds large fragments too weakly. A star marks what is adsorbed. Each fragment is alone in its cell on a clean face, where a film that grows is crowded and rough. Energies are electronic, with no zero-point energy unless they say so. The slab is Ir80, with its lowest 48 atoms held, in a cell of 1.19 nm² by 25 Å, with a dipole correction. Its k-mesh is 2×2 shifted for structures and 3×3 shifted for energies, which are extrapolated from a Gaussian smearing of 0.2 eV. Each energy had a search for lower electronic states. rev-vdW-DF2's also tested for a magnet, and the other methods have spin only where it found one. Free molecules and solids were relaxed in rev-vdW-DF2 too, in cells and meshes of their own, and each method has one cutoff for them and the slab. Atoms count as bonded within 1.22 times the sum of their covalent radii plus 0.1 Å, and hollows of different stacking aren't told apart. Wavenumbers are with the slab held still, so by the reduced mass the stretch of a bond to one of its atoms is too low, by up to about half where that atom is much the lighter.", "search": "The learned potential PET-MAD relaxed 112 starts, which were made by docking it at random sites. It then tried 96 changes to the lowest. Another learned potential relaxed 144 more starts. DFT relaxed 5 of the proposed structures.", "known_errors": ["Against 9 binding energies of H, O and small molecules on Ru, Rh and Ir, derived from measurements, the mean absolute error was 0.33 eV (29% of the mean size) in rev-vdW-DF2, 0.49 (43%) in r²SCAN+rVV10, 0.33 (29%) in optB88-vdW and 0.29 (25%) in RPBE. In rev-vdW-DF2, all of them were too strong. RPBE's error is mostly that of NH₃ and two alkanes, which it binds too weakly or not at all. In rev-vdW-DF2, 7 differences between them of over 0.2 eV (0.61 on average) were 25% off, and 100% had the right sign. So rev-vdW-DF2 missed our pass mark (0.2 eV and 25%, with differences under 50% off and 85% right in sign). Trends between faces are barely tested. No measured case had a halogen, a precursor or a large ligand, or was on Mo or a compound.", "A random 75 early fragments were searched again, about three times as hard and from another seed. In rev-vdW-DF2 that found a state over 0.1 eV lower (3% of a mean formation energy) in 6 of them, by at most 0.8 eV. The larger ones among them had had about 50 to 65 starts on PET-MAD, where later ones have 112."], "first_starts_that_became_something_else_on_PET-MAD": {"cyclo[C(C)CH(C(O)2)CH2]*": 4, "cyclo[C(O)CH(CH2CC)O]*": 2, "CCCH2CC(O)O* + H*": 1, "CCCH2CH(O)CO*": 1, "others": 1}, "formation_energy_eV": {"reaction": "5 CH4(g) + 2 H2O(g) → CCCH2CHC(O)O* + 10.5 H2(g)", "rev-vdW-DF2": 5.1, "r²SCAN+rVV10": 5.48, "optB88-vdW": 5.13, "RPBE": 7.56, "range": "2.46 eV, 42% of their mean size (0.38 eV without RPBE)", "signs": "agree"}, "in_rev-vdW-DF2": {"bonded": "C to 2 Ir (×2); C to 1 Ir; O to 1 Ir; O to 2 Ir", "bonds_to_the_slab_Å": {"C1–Ir(s)": [1.96, 1.98], "C2–Ir(s)": [2.04, 2.2], "C6–Ir(s)": [2.2], "O9–Ir(s)": [2.11], "O10–Ir(s)": [2.15, 2.26]}, "own_bonds_Å": {"C1–C2": 1.41, "C2–C3": 1.51, "C3–C6": 1.52, "C6–C8": 1.44, "C8–O9": 1.29, "C8–O10": 1.34}, "bader_charge_e": -1.11, "bader_charges_e": {"C1": -0.31, "C2": -0.22, "C3": 0.08, "C6": -0.08, "C8": 1.32, "O9": -1.06, "O10": -1.01}, "work_function_eV": {"clean": 5.81, "with_it": 5.23}, "d_band_centre_of_the_bonded_atoms_when_clean_eV": -2.02, "largest_move_of_a_slab_atom_Å": 0.18, "wavenumbers_cm-1": "146 160 194 254 278 305 353 387 408 451 506 557 611 616 628 826 872 917 983 1019 1118 1151 1222 1277 1325 1384 1418 2966 3027 3053", "poses_and_their_eV_above_it_on_the_structures_mesh": [["C to 2 Ir (×2); C to 1 Ir; O to 1 Ir; O to 2 Ir", 0.0], ["C to 4 Ir; C to 2 Ir; C to 1 Ir; O to 2 Ir; O to 1 Ir", 0.11], ["C to 2 Ir (×2); C to 1 Ir; O to 2 Ir; O to 1 Ir", 0.16], ["C to 4 Ir; C to 2 Ir; C to 1 Ir (×2); O to 1 Ir (×2)", 0.39], ["C to 2 Ir (×2); C to 1 Ir; O to 2 Ir", 0.41]], "structure_Å": "C1 0.00 0.00 1.20; C2 1.35 0.13 1.59; C3 2.02 -0.47 2.81; H4 1.42 -0.36 3.73; H5 3.02 -0.04 2.97; C6 2.11 -1.90 2.30; H7 1.30 -2.58 2.59; C8 3.38 -2.51 2.03; O9 4.49 -1.87 2.10; O10 3.38 -3.81 1.67; Ir(s) -0.85 -1.41 0.10; Ir(s) -0.86 1.37 0.08; Ir(s) 1.88 -1.45 0.16; Ir(s) 1.95 1.37 0.09; Ir(s) 4.71 -1.36 0.07; Ir(s) 1.86 -4.17 0.04; Ir(s) 4.73 -4.20 0.04"}, "run_times": ["a search for a fragment's poses with the learned potential PET-MAD (90 atoms): 553 s on 16 vCPUs (AMD EPYC).", "relaxations with a learned potential, and not DFT (90 atoms): 29 s on one shared H100.", "rev-vdW-DF2 relaxation of a slab, 6 runs (80 to 90 atoms): 58 to 226 s each on 16 vCPUs (AMD EPYC, Intel Xeon).", "rev-vdW-DF2 single point on a slab, with a search for lower electronic states, 3 runs (80 to 90 atoms): 29 to 852 s each on 16 vCPUs (AMD EPYC, Intel Xeon).", "r²SCAN+rVV10 single point on a slab, with a search for lower electronic states, 2 runs (80 to 90 atoms): 193 to 719 s each on 16 vCPUs (AMD EPYC, Intel Xeon).", "optB88-vdW single point on a slab, with a search for lower electronic states, 2 runs (80 to 90 atoms): 49 to 190 s each on 16 vCPUs (AMD EPYC, Intel Xeon).", "RPBE single point on a slab, with a search for lower electronic states, 2 runs (80 to 90 atoms): 56 to 120 s each on 16 vCPUs (AMD EPYC, Intel Xeon).", "rev-vdW-DF2 force constants of an adsorbate by finite differences in the DFT code, 2 runs (90 atoms): 759 to 884 s each on 16 vCPUs (AMD EPYC, Intel Xeon)."]}